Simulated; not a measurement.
{"what": "The least recoil energy that knocks F off a surface, as in sputtering and in the ion step of plasma atomic layer etching", "surface": "Si(100)-(2×1), with one H on each dimer atom, then modified (H replaced by F: 8 in the cell, or 6.8 per nm²)", "kick": "It's given to the F atom, along the outward normal.", "series": "Other records change the material, its ending, the modifier, its coverage, the kicked atoms or the angle.", "method": "Born–Oppenheimer molecular dynamics in plane-wave PAW DFT, with r²SCAN in VASP, a cutoff of 400 eV and no dipole correction. It has a shifted 2×2 mesh, Gaussian smearing of 0.08 eV, whose free energy it follows, and the PAW files F, H and Si.", "search": "The kicked atoms are given one common velocity, and the rest start still, at 0 K. Velocity Verlet moves them on VASP's forces, with no thermostat and a time step that keeps each move under about 0.1 Å. As bonds stretch, the electrons are solved again from spin-polarised starts, and a lower state is taken. A trial near the threshold then goes back to about where that state became the lower. The energy that it still gains is added to the outward motion of the kicked atoms and their ligands. A trial ends once the leading atom has turned back, or has come clear, with whatever it carries, by 2.5 Å more than the covalent radii's sum and at least 4 Å, or by 0.8 Å less once it's over the whole slab and pulled by under 0.2 eV/Å. One that does neither in 1.6 ps or 700 steps, or that nears the slab's next image, counts as not leaving. One that is clear counts as leaving if it has energy to spare. That is its kinetic energy along the normal, less the binding that remains and the numerical drift of the total energy, of which a hot molecule, or one with atoms that weren't kicked, is charged only its rise's share. The binding comes from the slab and the fragment calculated apart, each neutral and as it stands. Kicks are tried until one that takes it off and one that doesn't lie within 6%. That assumes that a stronger kick never does less, which can fail where the atom runs into others or can take them with it. Where that seemed likely, a weaker kick was tried too.", "limits": "This is one site and one direction, and counts only the first flight. What leaves is taken to be neutral, and the electrons stay in their lowest state that was found. Their total spin is free to change, which a real flight may be too quick for, and would then cost more. There are no vibrations, which would spread the threshold, and no spin–orbit coupling, which would lower it for a heavy open-shell atom. It isn't the ion energy at which sputtering begins, since an ion passes on only part of its energy, and that has to be turned outwards.", "check_against_measurements": "Three thresholds in r²SCAN were checked against electron-beam damage. A threshold's largest part is the energy to free an atom, which was checked by 24 elements' cohesive energies, without zero-point or spin–orbit terms. In r²SCAN those are a mean of 0.36 eV (6%) off, and the differences between elements 0.51 eV (25%), of which 94% have the right sign. The three thresholds meet the marks that were set beforehand, but those differences miss theirs, of 20%, so a comparison between elemental solids is rough. Its bonds to other elements weren't checked.", "slab": "F₈H₁₆Si₅₆, over 118 Å². The slab was cut from the bulk crystal, with 7 atomic layers and an H-capped back. The lowest 2 layers and their H are held. Of the surface before its modification: This is the flat monohydride, whereas a wafer that was last cleaned in HF is rougher and richer in H. The modified layer is the lowest, in r²SCAN+rVV10 in our DFT code, of those that learned potentials proposed after 10,784 trial structures. A plasma leaves a layer that is less ordered, and often thicker. Its lattice is r²SCAN+rVV10's, from our DFT code. Its free atoms were relaxed in r²SCAN in VASP, to a largest force of 0.03 eV/Å.", "threshold_in_r²SCAN": {"eV": 6.78, "between_eV": [6.554, 6.914], "found": "where the spare energy vanishes, by interpolation", "the_F_leaves_just_above_it_as": "F", "ratio_to_the_frozen_removal_energy": 1.19}, "the_kicked_atoms": {"about": "In r²SCAN, before the kick. Bonds are judged by distance, up to 1.25 times the covalent radii's sum, but none is counted between a compound's cations, and only one for an H on a non-metal. Bader's charges scatter by about 0.1 e between like atoms, and divide a bond between the host's own atoms unreliably.", "kicked_mass_Da": 19.0, "depth_of_the_F_under_the_highest_atom_Å": 0.0, "bonds_to_the_rest_Å": {"F–Si": [1.61]}, "Bader_charges_e": {"the_kicked_F": -0.85, "mean_of_the_atoms_that_hold_it": {"Si": 0.82}}, "the_slab's_gap_on_these_k_points_eV": 1.44}, "frozen_removal_energy": {"about": "The energy to take the kicked atoms far away with every atom frozen, theirs and the slab's, as single points on the r²SCAN structure. The slab and the free atoms are each neutral, and each the lowest that a few starting spins led to. The other methods start from r²SCAN's electronic states, and only rVV10 has long-range dispersion. Nothing relaxes, so it's more than a desorption energy.", "eV": {"r²SCAN": 5.72, "r²SCAN+rVV10": 5.76, "PBEsol": 6.09, "RPBE": 5.5, "HSE06": 5.61}, "the_methods": "agree that it costs energy", "spread_eV": 0.59, "spread_%_of_r²SCAN's": 10.3, "moments_in_r²SCAN_μB": {"free F": 1, "the slab that is left": 1.0}}, "trials_in_r²SCAN": [{"kick_eV": 6.554, "outcome": "F comes clear, but would fall back", "after_fs": 98, "steps_calculated": 47, "highest_rise_Å": 2.97, "kinetic_energy_along_the_normal_eV": 0.12, "binding_that_remains_eV": 0.39, "spare_eV": -0.33, "gained_by_changes_of_spin_state_eV": 0.03, "drift_of_the_total_energy_%_of_the_kick": 0.9}, {"kick_eV": 6.914, "outcome": "F leaves", "after_fs": 75, "steps_calculated": 40, "highest_rise_Å": 3.1, "kinetic_energy_along_the_normal_eV": 0.58, "binding_that_remains_eV": 0.36, "spare_eV": 0.19, "gained_by_changes_of_spin_state_eV": 0.02, "drift_of_the_total_energy_%_of_the_kick": 0.5}, {"kick_eV": 8.307, "outcome": "F leaves", "after_fs": 49, "steps_calculated": 34, "highest_rise_Å": 3.01, "kinetic_energy_along_the_normal_eV": 2.28, "binding_that_remains_eV": 0.35, "spare_eV": 1.87, "gained_by_changes_of_spin_state_eV": 0.13, "drift_of_the_total_energy_%_of_the_kick": 0.7}], "the_slowest_flight_that_left": {"about": "In r²SCAN, after the kick of 6.914 eV. The rise, the kinetic energy and the pull are along the normal, for the centre of mass of the kicked atoms with any ligands that hung on them, less any that have broken away. Their moment is that within the PAW spheres, which hold only part of it.", "columns": ["fs", "rise_Å", "kinetic_energy_eV", "the_cell's_potential_energy_eV", "pull_back_eV_per_Å", "moment_μB"], "rows": [[6.73, 0.53, 5.22, 1.66, 4.15, 0.0], [14.88, 1.06, 3.24, 3.4, 3.2, 0.0], [25.39, 1.58, 1.84, 4.63, 1.98, 0.36], [36.53, 2.01, 1.18, 5.37, 1.17, 0.52], [53.04, 2.52, 0.78, 5.86, 0.51, 0.58], [72.19, 3.02, 0.59, 5.93, 0.42, 0.61]], "hardest_pull_eV_per_Å": 4.15, "at_a_rise_of_Å": 0.53, "as_F_comes_clear": {"angle_from_the_normal_deg": 20, "kinetic_energy_of_its_sideways_motion_eV": 0.08, "kinetic_energy_of_the_slab_eV": 0.34, "largest_move_of_an_atom_of_the_slab_Å": 0.46}}, "least_energy_of_a_particle_that_could_give_the_kick": {"about": "By the kinematics of one elastic head-on collision, from the r²SCAN threshold. They hold only for one direct hit from behind the atom, as by an electron that has crossed a thin foil, and aren't thresholds for a plasma's ions.", "an_ion_eV": {"He": 11.8, "Ne": 6.79, "Ar": 7.76, "Kr": 11.3, "Xe": 15.4}, "an_electron_keV": 55.7}, "tests_of_the_method": {"The frozen removal energy in r²SCAN on a Γ-centred 3×3 mesh": {"eV": 5.72, "difference_eV": 0.0, "difference_%": 0.0}}, "structure": {"about": "In Å, with atoms counted from 0.", "cell": [[10.872, 0.0, 0.0], [0.0, 10.872, 0.0], [0.0, 0.0, 24.4]], "symbols": ["Si", "Si", "Si", "Si", "Si", "Si", "Si", "Si", "Si", "Si", "Si", "Si", "Si", "Si", "Si", "Si", "H", "H", "H", "H", "H", "H", "H", "H", "H", "H", "H", "H", "H", "H", "H", "H", "Si", "Si", "Si", "Si", "Si", "Si", "Si", "Si", "Si", "Si", "Si", "Si", "Si", "Si", "Si", "Si", "Si", "Si", "Si", "Si", "F", "F", "F", "F", "Si", "Si", "Si", "Si", "Si", "Si", "Si", "Si", "Si", "Si", "Si", "Si", "Si", "Si", "Si", "Si", "Si", "Si", "Si", "Si", "F", "F", "F", "F"], "positions": [[5.436, 5.436, 2.928], [8.154, 8.154, 2.928], [5.436, 0.0, 2.928], [8.154, 2.718, 2.928], [0.0, 5.436, 2.928], [2.718, 8.154, 2.928], [0.0, 0.0, 2.928], [2.718, 2.718, 2.928], [9.513, 6.795, 4.287], [1.359, 9.513, 4.287], [9.513, 1.359, 4.287], [1.359, 4.077, 4.287], [4.077, 6.795, 4.287], [6.795, 9.513, 4.287], [4.077, 1.359, 4.287], [6.795, 4.077, 4.287], [4.63, 4.63, 2.006], [6.242, 6.242, 2.006], [7.348, 7.348, 2.006], [8.959, 8.959, 2.006], [4.632, 10.068, 2.0], [6.239, 0.804, 2.0], [7.35, 1.914, 2.0], [8.957, 3.522, 2.0], [0.804, 6.239, 2.0], [10.068, 4.632, 2.0], [3.522, 8.957, 2.0], [1.914, 7.35, 2.0], [0.806, 0.806, 2.006], [10.066, 10.066, 2.006], [1.912, 1.912, 2.006], [3.524, 3.524, 2.006], [8.173, 5.416, 5.643], [0.019, 8.134, 5.643], [8.134, 0.02, 5.643], [10.852, 2.738, 5.643], [1.359, 6.795, 7.069], [4.077, 9.513, 7.069], [1.359, 1.36, 6.93], [4.077, 4.077, 6.93], [0.0, 5.436, 8.46], [2.718, 8.154, 8.46], [0.0, 0.001, 8.256], [2.718, 2.719, 8.257], [4.133, 6.739, 9.727], [6.851, 9.458, 9.727], [4.021, 1.416, 9.727], [6.739, 4.134, 9.726], [3.222, 4.933, 10.926], [5.939, 7.651, 10.926], [2.214, 0.504, 10.925], [4.932, 3.223, 10.925], [2.829, 5.325, 12.437], [2.607, 0.112, 12.436], [5.324, 2.829, 12.436], [5.547, 8.043, 12.437], [13.609, -0.019, 5.643], [5.455, 2.699, 5.643], [13.57, -5.416, 5.643], [16.288, -2.698, 5.643], [6.795, 1.359, 7.069], [9.513, 4.077, 7.069], [6.795, -4.076, 6.93], [9.513, -1.358, 6.93], [5.436, 0.001, 8.46], [8.154, 2.718, 8.46], [5.436, -5.435, 8.257], [8.154, -2.717, 8.257], [9.569, 1.304, 9.727], [12.287, 4.022, 9.727], [9.457, -4.02, 9.727], [12.174, -1.302, 9.726], [8.658, -0.502, 10.926], [11.375, 2.215, 10.926], [7.65, -4.931, 10.925], [10.368, -2.213, 10.925], [8.265, -0.111, 12.437], [8.043, -5.324, 12.437], [10.76, -2.606, 12.436], [10.983, 2.607, 12.437]], "held_atoms": [0, 1, 2, 3, 4, 5, 6, 7, 8, 9, 10, 11, 12, 13, 14, 15, 16, 17, 18, 19, 20, 21, 22, 23, 24, 25, 26, 27, 28, 29, 30, 31], "kicked_atoms": [52], "direction_of_the_kick": [0, 0, 1], "moves_of_over_0.2_Å_by_the_end_of_the_trial_at_6.914_eV": {"Si 44": [-0.11, -0.11, 0.26], "Si 48": [-0.04, 0.04, 0.46], "Si 51": [-0.06, 0.06, 0.21], "F 52": [0.4, -0.41, 3.1], "F 54": [0.15, -0.16, 0.05], "Si 69": [0.11, 0.11, 0.25]}}, "run_times": ["r²SCAN relaxation in VASP (80 atoms): 467 s on 32 vCPUs (AMD EPYC).", "single point in VASP (r²SCAN), 7 runs (79 to 80 atoms): 54 to 2,893 s each on 32 vCPUs (AMD EPYC, Intel Xeon).", "single points of a free atom or molecule in VASP, in several spin states (r²SCAN) (1 atoms): 45 s on 16 vCPUs (AMD EPYC).", "a leg of a r²SCAN trajectory in VASP, 5 runs (80 atoms): 659 to 4,775 s each on 32 vCPUs (AMD EPYC, Intel Xeon).", "single points in VASP (r²SCAN, r²SCAN+rVV10, PBEsol, RPBE), 2 runs (79 to 80 atoms): 137 to 226 s each on 32 vCPUs (AMD EPYC).", "single points of a free atom or molecule in VASP, in several spin states (r²SCAN, r²SCAN+rVV10, PBEsol, RPBE) (1 atoms): 59 s on 16 vCPUs (AMD EPYC).", "r²SCAN single point in VASP, with Bader's charges by critic2 (80 atoms): 83 s on 32 vCPUs (AMD EPYC).", "single points in VASP (r²SCAN, HSE06), 2 runs (79 to 80 atoms): 605 to 1,271 s each on 32 vCPUs (AMD EPYC, Intel Xeon).", "single points of a free atom or molecule in VASP, in several spin states (r²SCAN, HSE06) (1 atoms): 47 s on 16 vCPUs (AMD EPYC)."]}